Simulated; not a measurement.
{"formula": "Co4CuAl5", "space_group": "P4/mmm", "property": "phonon-limited electrical resistivity", "method": {"name": "An attempt at harmonic phonons and their coupling to each spin's electrons by linear response in PBEsol, without spin–orbit coupling", "program": "dft", "known_error": "It leaves out magnons and disorder of the spins, and in our tests it gave 0.24 to 0.79 times the measured resistivities of seven magnets that are ordered at 300 K, and Fe's current a polarisation of 21%, against 77% measured in a film (arXiv:2412.20531)."}, "notes": ["It's in PBEsol since we don't run r²SCAN's linear response on magnets.", "The remaining notes are on the crystal's structure and ground state.", "r²SCAN puts the magnetic metals Cr, Fe and Co too low in energy beside many of their compounds, so one that has been made can seem unstable, most of all where that element is among its competing phases.", "r²SCAN can give a metal moments that are too large, or that the real one lacks, and can choose the wrong order."], "caution": "The crystal's structure or ground state is in some doubt; see the notes after the results.", "values": {"resistivity_300K_microohm_cm": null}, "structure": {"cell": {"a": 2.838, "c": 14.507}, "sites": [["Co", "2g", 0, 0, 0.2054], ["Co", "2g", 0, 0, 0.4023], ["Cu", "1a", 0, 0, 0], ["Al", "1d", 0.5, 0.5, 0.5], ["Al", "2h", 0.5, 0.5, 0.1098], ["Al", "2h", 0.5, 0.5, 0.3047]], "relaxed_in": "r²SCAN", "starting_structure": "a calculated one from the Open Quantum Materials Database"}, "ground_state": {"method": "r²SCAN", "program": "dft", "energy_above_hull_meV_per_atom": 5, "magnetic_order": "antiferromagnetic"}, "notes_on_the_results": {"notes": ["No value is given. PBEsol loses its moments, so the response would be of another state than the ground state's. Either state may be the real one.", "The remaining notes are on the crystal's structure and ground state.", "In its magnetic order, a distortion strains the crystal by up to 0.9%, which is averaged out in the structure that is given."]}, "run_times": {"this_property": ["PBEsol single point (20 atoms, 40 k-points, spin-polarised): 1.7 min on 4 vCPUs (Intel Xeon).", "PBEsol single point, 2 runs (20 atoms, 392 k-points): 5 s and 14 s (spin-polarised) on 16 vCPUs (AMD EPYC).", "PBEsol relaxation (20 atoms, 160 k-points, spin-polarised, 5 steps): 36 s on 16 vCPUs (Intel Xeon).", "Together these used 22 vCPU-minutes."]}}